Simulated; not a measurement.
{"material": "amorphous SiO₂/largely crystalline HfO₂ with an oxide layer of 75% Ge and 25% Gd", "family": "dipole layers between amorphous silica and largely crystalline hafnia", "design": {"dopant": "Gd", "codopant": "Ge", "share": 75}, "added_cations_1e14_per_cm2": {"Gd": 1.81, "Ge": 5.44}, "method": "Learned potentials made this structure. NEP89 quenched the two films, and PET-MAD relaxed them, and then, with every mass set to 25 u, melted the middle of the stack at 5000 K, held it at 3200 K for 4.5 ps, cooled it to 1400 K in 9 ps and then to 100 K, and relaxed it. r²SCAN in VASP at 420 eV (PAW, Γ point, dipole correction) then relaxed it for up to 12 steps, towards 0.12 eV/Å. Atoms tagged 0 stayed where the potentials put them, and those tagged 2 moved as one body. A threshold shift is the vacuum step of a blank, which is the same stack with a layer of HfO₂, less this stack's. The learned potential is poor for open 4f shells, so it melted Y in place of Gd, and only the DFT relaxation tells the two apart. There Gd is trivalent, with its 4f electrons held in the core, so their levels are left out of the gap. Our DFT code has no PAW file of Eu, Gd or Yb with 4f in the core, so VASP calculated these cells. The undoped ones are our DFT code's.", "check_against_measurements": "This method missed its check: for six elements, differences between mean shifts were 0.32 V off, where 0.25 was allowed and predicting no change gives 0.44. That supports a large change's direction, and not its size. The other quantities are unchecked. Measured with Gd alone, in other stacks: about −0.35 V from a cap of unknown dose, though +0.11 V without the gate's silicon overlayer (Caraveo-Frescas et al., Applied Physics Letters, 2012). No measured shift was compared for Ge.", "limits": "There is no silicon channel, gate metal or fixed charge, and the layer was put at the interface by hand. The potentials have no explicit long-range electrostatics. PET-MAD's energies favour large dipoles more than r²SCAN's do, so it probably exaggerates differences between layers. The slab's free faces can set its gap. The melt's height is fixed by an assumed volume for each oxide, which the added thickness mostly repeats.", "note": "This is one small glass. Its step scatters from glass to glass by 0.6 to 1.2 V, depending on the layer, so only the mean of many is a prediction. A state's shares are of its weight inside VASP's PAW spheres, and another division would give other shares.", "zero_of_the_shifts": "The blank only adds HfO₂ to HfO₂, which should shift nothing, yet its vacuum step lies 0.26 ± 0.05 V from that of the stack with no layer, for an unknown cause. So the zero of these shifts is unsure by about that much, and those from the blank were mostly more negative than the measured ones. This layer's mean shift is negative from the blank and positive from the stack with no layer, so the calculation doesn't show which way it moves a threshold.", "threshold_shift_of_all_cells_V": {"mean": -0.176, "standard_error": 0.08, "cells": 125, "mean_from_the_stack_with_no_layer": 0.092}, "r2SCAN": {"vacuum_step_hafnia_less_silica_eV": -0.242, "slab_gap_eV": 3.314, "highest_filled_state_shares": {"Si": 0.0, "O": 0.93, "Hf": 0.07, "Gd": 0.0, "Ge": 0.0}, "lowest_empty_state_shares": {"Si": 0.05, "O": 0.49, "Hf": 0.07, "Gd": 0.04, "Ge": 0.36}, "threshold_shift_V": -1.624, "largest_force_left_eV_per_angstrom": 0.091, "dopants": {"Gd": {"effective_coordination_number": 4.79, "oxygen_bond_angstrom": 2.252, "share_of_its_oxygens_on_Si": 0.18, "share_of_its_oxygens_on_Hf": 0.73}, "Ge": {"effective_coordination_number": 4.02, "oxygen_bond_angstrom": 1.767, "share_of_its_oxygens_on_Si": 0.48, "share_of_its_oxygens_on_Hf": 0.33}}, "Si_O_Si_bridges": 42, "oxygens_on_one_Si": 12, "O_O_bonds": 0}, "structure_from_the_learned_potentials": {"cell_angstrom": [10.5, 10.5, 29.0], "elements": "Si O O O O Si O Si O O O O O O O O Si O O O O Si Si O Si Si Si Si O O O O O O O O O Si O O O Si Si O O O Si O Si Si Si Si O O Si O O O O O O O Si Si O O Si Si O Si O O O O O O O Hf O O O O O O Hf Hf Hf Hf Hf Hf Hf O O Hf Hf Hf Hf Hf Hf Hf Hf Hf Hf O O O O O Hf O O O Hf O O Hf O O O O O O O O O O O O O Hf O O Hf O O O O O Hf O O O O O Gd Ge O O O O O O Gd Ge O O Ge Ge O O O Ge O O Ge O O", "tags": "00000110011001011111111110001000100000011011111001110100100101001111111022111212111212111222212111111221221221112122111222122212221122221112211211111111111111111111111", "positions_angstrom": [[9.438, 1.567, 7.252], [3.667, 6.087, 7.412], [10.252, 8.343, 5.632], [7.912, 2.169, 7.405], [0.241, 3.894, 8.534], [10.412, 8.825, 11.701], [8.327, 2.838, 12.473], [0.986, 3.529, 7.16], [6.335, 0.138, 7.167], [7.356, 1.293, 14.525], [5.57, 1.34, 11.445], [3.45, 8.221, 8.935], [4.907, 9.695, 5.275], [1.348, 1.87, 10.809], [9.073, 8.654, 8.131], [3.699, 7.749, 13.269], [2.097, 7.983, 13.458], [6.357, 3.839, 11.05], [3.812, 2.936, 10.757], [7.688, 0.168, 12.206], [5.262, 10.338, 13.367], [6.211, 7.639, 10.64], [7.898, 4.125, 11.553], [1.423, 8.883, 12.28], [10.052, 4.904, 9.571], [6.342, 1.71, 7.522], [2.511, 9.424, 8.345], [1.383, 8.343, 5.835], [0.447, 1.575, 18.666], [2.467, 2.821, 7.283], [5.47, 8.047, 7.215], [5.261, 2.635, 6.706], [8.217, 5.496, 12.341], [9.355, 0.16, 6.472], [1.267, 4.969, 6.486], [10.402, 2.577, 6.396], [9.43, 6.233, 8.872], [3.481, 10.419, 5.687], [10.253, 1.352, 8.646], [1.756, 10.273, 9.454], [5.491, 6.801, 9.441], [2.72, 5.62, 6.165], [4.392, 6.418, 12.616], [8.84, 4.07, 10.245], [5.858, 2.102, 9.044], [5.798, 9.202, 10.95], [2.574, 2.446, 11.696], [7.583, 8.795, 5.887], [6.082, 9.27, 6.352], [5.415, 2.621, 10.501], [6.09, 10.42, 11.963], [9.127, 7.692, 9.397], [2.229, 6.995, 5.402], [10.164, 10.386, 11.095], [9.071, 9.065, 6.543], [2.196, 9.582, 5.117], [3.39, 5.907, 11.395], [1.453, 8.596, 7.441], [3.56, 4.339, 5.499], [7.777, 7.718, 10.282], [3.37, 10.364, 7.327], [10.401, 8.044, 10.297], [4.518, 7.212, 8.224], [3.714, 2.834, 6.186], [9.699, 1.036, 13.886], [9.491, 7.895, 12.719], [8.241, 1.39, 13.131], [8.812, 6.539, 13.496], [1.869, 3.72, 12.492], [0.543, 0.716, 9.969], [9.792, 5.652, 14.451], [3.457, 1.497, 5.256], [0.236, 9.808, 21.857], [3.74, 2.034, 22.065], [8.83, 8.61, 20.128], [1.615, 1.366, 16.058], [8.794, 6.825, 16.758], [7.239, 0.562, 23.446], [8.548, 0.712, 19.365], [7.235, 9.808, 21.859], [3.603, 9.037, 17.572], [7.503, 8.58, 17.921], [0.884, 9.262, 17.711], [5.487, 6.969, 23.876], [7.154, 9.854, 19.59], [3.738, 0.56, 23.444], [10.236, 5.356, 16.431], [7.457, 4.345, 19.791], [2.08, 2.692, 18.454], [1.987, 8.399, 22.341], [8.988, 3.152, 22.361], [8.986, 4.526, 23.83], [1.988, 1.712, 23.881], [9.194, 2.451, 18.011], [5.488, 8.399, 22.341], [0.082, 4.801, 19.806], [2.055, 10.021, 16.324], [1.836, 7.433, 18.205], [5.346, 1.997, 18.751], [3.882, 9.791, 19.807], [4.784, 5.184, 18.287], [7.236, 5.818, 23.456], [3.737, 5.819, 23.455], [5.456, 8.603, 20.125], [8.986, 6.968, 23.876], [5.486, 9.773, 23.808], [6.634, 5.926, 18.795], [1.985, 4.526, 23.83], [5.488, 3.15, 22.362], [1.799, 3.455, 20.228], [3.329, 1.004, 18.835], [0.181, 6.744, 19.045], [0.237, 5.818, 23.454], [5.528, 3.622, 20.063], [3.735, 4.558, 21.876], [0.238, 0.562, 23.444], [8.807, 5.814, 20.418], [5.901, 8.374, 15.809], [1.464, 6.47, 13.27], [0.236, 4.56, 21.875], [5.487, 4.527, 23.83], [7.238, 4.56, 21.875], [9.048, 0.837, 16.891], [0.238, 2.037, 22.066], [8.99, 9.771, 23.809], [1.986, 6.968, 23.875], [9.048, 4.728, 18.185], [3.737, 7.282, 22.059], [0.236, 7.282, 22.058], [8.988, 8.397, 22.341], [3.997, 3.331, 17.955], [5.567, 0.688, 20.203], [1.989, 3.151, 22.361], [8.988, 1.711, 23.883], [7.237, 7.281, 22.058], [7.239, 2.036, 22.067], [4.88, 5.204, 16.33], [4.536, 5.183, 13.626], [8.525, 7.007, 18.809], [5.49, 1.711, 23.883], [1.988, 9.773, 23.81], [2.108, 8.804, 20.071], [9.182, 3.234, 20.17], [3.732, 9.807, 21.856], [0.004, 10.154, 19.601], [4.35, 1.139, 14.108], [1.821, 8.821, 14.806], [9.902, 3.319, 16.111], [7.15, 2.842, 18.251], [3.358, 6.322, 18.819], [4.029, 0.131, 15.593], [5.812, 6.828, 11.975], [0.844, 2.724, 14.628], [8.678, 0.41, 15.334], [1.302, 6.586, 16.551], [7.562, 7.034, 14.4], [7.66, 7.972, 15.937], [1.808, 5.409, 11.927], [2.395, 4.035, 15.272], [2.943, 1.482, 13.009], [5.912, 0.184, 17.733], [5.078, 9.594, 16.675], [8.695, 9.21, 15.228], [0.625, 5.378, 10.688], [4.083, 4.295, 15.073], [0.98, 4.298, 17.974], [4.852, 2.673, 14.743]]}, "structure_after_r2SCAN": {"cell_angstrom": [10.5, 10.5, 29.0], "elements": "Si O O O O Si O Si O O O O O O O O Si O O O O Si Si O Si Si Si Si O O O O O O O O O Si O O O Si Si O O O Si O Si Si Si Si O O Si O O O O O O O Si Si O O Si Si O Si O O O O O O O Hf O O O O O O Hf Hf Hf Hf Hf Hf Hf O O Hf Hf Hf Hf Hf Hf Hf Hf Hf Hf O O O O O Hf O O O Hf O O Hf O O O O O O O O O O O O O Hf O O Hf O O O O O Hf O O O O O Gd Ge O O O O O O Gd Ge O O Ge Ge O O O Ge O O Ge O O", "tags": "00000110011001011111111110001000100000011011111001110100100101001111111022111212111212111222212111111221221221112122111222122212221122221112211211111111111111111111111", "positions_angstrom": [[9.438, 1.567, 7.252], [3.667, 6.087, 7.412], [10.252, 8.343, 5.632], [7.912, 2.169, 7.405], [0.241, 3.894, 8.534], [10.422, 8.833, 11.69], [8.315, 2.84, 12.418], [0.986, 3.529, 7.16], [6.335, 0.138, 7.167], [7.342, 1.291, 14.463], [5.543, 1.381, 11.44], [3.45, 8.221, 8.935], [4.907, 9.695, 5.275], [1.332, 1.889, 10.786], [9.073, 8.654, 8.131], [3.712, 7.803, 13.243], [2.12, 8.05, 13.478], [6.343, 3.859, 10.994], [3.795, 2.962, 10.68], [7.67, 0.189, 12.121], [5.247, 10.327, 13.291], [6.228, 7.677, 10.604], [7.884, 4.12, 11.497], [1.415, 8.933, 12.296], [10.054, 4.906, 9.571], [6.342, 1.71, 7.522], [2.511, 9.424, 8.345], [1.383, 8.343, 5.835], [0.34, 1.606, 18.568], [2.467, 2.821, 7.283], [5.47, 8.047, 7.215], [5.261, 2.635, 6.706], [8.205, 5.505, 12.24], [9.355, 0.16, 6.472], [1.267, 4.969, 6.486], [10.402, 2.577, 6.396], [9.43, 6.233, 8.872], [3.481, 10.419, 5.687], [10.253, 1.352, 8.646], [1.76, 10.283, 9.445], [5.515, 6.807, 9.418], [2.72, 5.62, 6.165], [4.404, 6.479, 12.586], [8.841, 4.045, 10.2], [5.853, 2.071, 9.037], [5.797, 9.247, 10.842], [2.569, 2.485, 11.645], [7.583, 8.795, 5.887], [6.082, 9.27, 6.352], [5.396, 2.641, 10.471], [6.074, 10.439, 11.896], [9.151, 7.697, 9.398], [2.229, 6.995, 5.402], [10.151, 10.388, 11.071], [9.071, 9.065, 6.543], [2.196, 9.582, 5.117], [3.396, 5.977, 11.356], [1.453, 8.596, 7.441], [3.56, 4.339, 5.499], [7.797, 7.751, 10.268], [3.37, 10.364, 7.327], [10.439, 8.06, 10.274], [4.518, 7.212, 8.224], [3.714, 2.834, 6.186], [9.682, 0.998, 13.801], [9.491, 7.88, 12.665], [8.229, 1.391, 13.07], [8.812, 6.51, 13.418], [1.88, 3.766, 12.426], [0.541, 0.72, 9.964], [9.798, 5.581, 14.325], [3.457, 1.497, 5.256], [0.153, 9.788, 21.663], [3.657, 2.014, 21.871], [8.726, 8.582, 19.943], [1.624, 1.49, 16.108], [8.785, 6.812, 16.637], [7.156, 0.542, 23.252], [8.417, 0.704, 19.205], [7.152, 9.788, 21.664], [3.624, 8.987, 17.431], [7.415, 8.527, 17.738], [0.895, 9.26, 17.567], [5.404, 6.949, 23.682], [7.061, 9.835, 19.424], [3.655, 0.54, 23.25], [10.184, 5.341, 16.325], [7.393, 4.322, 19.624], [1.996, 2.652, 18.218], [1.904, 8.379, 22.147], [8.905, 3.132, 22.167], [8.902, 4.506, 23.636], [1.905, 1.692, 23.687], [9.109, 2.432, 17.87], [5.404, 8.379, 22.147], [0.03, 4.756, 19.638], [2.121, 10.139, 16.335], [1.767, 7.413, 18.031], [5.278, 1.977, 18.548], [3.798, 9.769, 19.633], [4.712, 5.146, 18.232], [7.153, 5.798, 23.262], [3.654, 5.799, 23.261], [5.373, 8.6, 19.938], [8.903, 6.948, 23.682], [5.403, 9.753, 23.614], [6.575, 5.9, 18.658], [1.902, 4.506, 23.636], [5.405, 3.131, 22.168], [1.731, 3.413, 20.025], [3.219, 0.905, 18.514], [0.123, 6.692, 18.859], [0.154, 5.798, 23.26], [5.459, 3.605, 19.867], [3.652, 4.539, 21.682], [0.155, 0.542, 23.25], [8.752, 5.773, 20.253], [5.872, 8.387, 15.587], [1.487, 6.532, 13.26], [0.153, 4.54, 21.681], [5.404, 4.507, 23.636], [7.154, 4.541, 21.681], [9.126, 0.766, 16.795], [0.154, 2.017, 21.872], [8.907, 9.751, 23.615], [1.903, 6.948, 23.68], [8.98, 4.7, 18.043], [3.654, 7.262, 21.865], [0.153, 7.262, 21.864], [8.904, 8.378, 22.147], [3.92, 3.31, 17.824], [5.436, 0.674, 19.998], [1.906, 3.131, 22.167], [8.905, 1.691, 23.689], [7.154, 7.262, 21.864], [7.156, 2.017, 21.873], [4.889, 5.187, 16.281], [4.553, 5.226, 13.565], [8.457, 6.964, 18.666], [5.407, 1.691, 23.689], [1.905, 9.754, 23.616], [2.044, 8.764, 19.904], [9.102, 3.21, 19.996], [3.649, 9.787, 21.662], [-0.08, 10.144, 19.427], [4.377, 1.169, 14.023], [1.894, 8.926, 14.81], [9.811, 3.297, 15.98], [7.072, 2.825, 18.078], [3.274, 6.3, 18.654], [4.047, 0.21, 15.524], [5.822, 6.901, 11.948], [0.818, 2.737, 14.528], [8.658, 0.367, 15.252], [1.244, 6.567, 16.386], [7.556, 6.977, 14.314], [7.615, 7.949, 15.834], [1.821, 5.47, 11.914], [2.412, 4.031, 15.17], [2.954, 1.515, 12.938], [5.937, 0.192, 17.556], [5.086, 9.571, 16.531], [8.647, 9.176, 15.088], [0.614, 5.399, 10.688], [4.099, 4.311, 14.997], [0.898, 4.261, 17.793], [4.896, 2.717, 14.609]]}, "run_times": ["melt and quench of 2 cells with the learned potential PET-MAD, 64 runs (167 atoms): 2,115 to 6,260 s each on 4 vCPUs (AMD EPYC, Intel Xeon).", "r²SCAN relaxation in VASP, 127 runs (167 atoms): 898 to 16,058 s each on 16 vCPUs (AMD EPYC, Intel Xeon).", "HSE06 single point in VASP, 4 runs (167 atoms): 1,691 to 2,529 s each on 16 vCPUs (AMD EPYC).", "r²SCAN relaxation in VASP, with no result as it passed its time limit: 24,004 s on 16 vCPUs (AMD EPYC)."]}